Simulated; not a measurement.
{"formula": "CaSnSiO5", "space_group": "C2/c", "property": "relaxed structure and ground state", "method": {"name": "AM05", "program": "VASP 6.6.1", "in_general": "The crystal is relaxed with density functional theory in VASP, a plane-wave PAW code, using AM05, a GGA functional, with spin. DFT starts from a learned potential's guess (PET-MAD or PET-OMat) where that lies near the starting structure, and from the starting structure too where the guess goes far. A few collinear magnetic orders are tried wherever a moment survives, and the relaxation keeps the starting symmetry unless such an order lowers it. All this is at 0 K, for perfectly ordered crystals, without zero-point energy, spin–orbit coupling, a Hubbard U or long-range dispersion forces. VASP gives the energies, forces and stresses, and our own optimiser moves the atoms and the cell, with the stress corrected for the finite cutoff."}, "values": {"volume_Å3_per_atom": 12.35, "density_g_per_cm3": 4.49, "band_gap_eV": 3.5, "least_direct_gap_eV": 3.54, "magnetic_order": "none"}, "structure": {"cell": {"a": 6.729, "b": 8.907, "c": 7.197, "beta": 113.64}, "sites": [["Ca", "4e", 0, 0.337, 0.25], ["Sn", "4a", 0, 0, 0], ["Si", "4e", 0, 0.681, 0.25], ["O", "4e", 0, 0.0887, 0.25], ["O", "8f", 0.1096, 0.2134, 0.6276], ["O", "8f", 0.1751, 0.4351, 0.9118]], "relaxed_in": "AM05", "starting_structure": "a measured one from the Crystallography Open Database", "before_relaxation": {"space_group": "C2/c", "cell": {"a": 6.668, "b": 8.89, "c": 7.152, "beta": 113.36}, "sites": [["Ca", "4e", 0, 0.3372, 0.25], ["Sn", "4a", 0, 0, 0], ["Si", "4e", 0, 0.6815, 0.25], ["O", "4e", 0, 0.087, 0.25], ["O", "8f", 0.112, 0.2116, 0.63], ["O", "8f", 0.176, 0.4321, 0.9147]]}}, "measured": ["Measured at an unlisted temperature: a = 6.668 Å, b = 8.890 Å, c = 7.152 Å and β = 113.36° (Rath et al., American Mineralogist 88, 293, 2003; COD 9002892). The relaxed volume is 1.5% larger. In the measured cell, the relaxed fractional coordinates put every atom within 0.04 Å of its measured place."], "notes_on_the_results": {"notes": ["Relaxed CaSnSiO₅: space group C2/c, 16 atoms in the primitive cell, 12.35 Å³ per atom, 4.49 g/cm³", "Neighbours: Ca has 7 O at 2.21 to 2.75 Å [2 more O at 3.22 Å]. Sn has 6 O (2 at 1.97, 2 at 2.10 and 2 at 2.11 Å) [SnO₆ octahedron, angles 85 to 95°]. Si has 4 O at 1.65 Å [SiO₄ tetrahedron, angles 102 to 113°]. O1 has 2 Sn at 1.97 Å (133° apart) and 1 Ca at 2.21 Å. O2 has 1 Si at 1.65 Å, 1 Sn at 2.11 Å (Si–O–Sn 126°) and 2 Ca at 2.45 and 2.75 Å. O3 has 1 Si at 1.65 Å, 1 Sn at 2.10 Å (Si–O–Sn 139°) and 1 Ca at 2.40 Å. The shortest Ca–Si distance is 3.06 Å, Sn–Si 3.36 Å, Ca–Sn 3.44 Å and Sn–Sn 3.60 Å.", "Elemental O couldn't be calculated in AM05, so there is no formation energy.", "Magnetism: no moments survive from a start with parallel spins.", "Band gap (AM05): 3.50 eV, indirect, from the zone-boundary point k = (0.5, 0.5, 0) to Γ. The least direct gap is 3.54 eV, at Γ. Here k is in the reciprocal axes of the conventional cell."]}, "run_times": {"this_calculation": ["VASP, AM05 single point, 2 runs (16 atoms): 39 s (96 k-points) and 45 s (24 k-points, spin-polarised, light settings) on 32 vCPUs (AMD EPYC).", "The learned potential PET-OMat, finite-difference Hessian to precondition DFT's relaxation (16 atoms): 9 s on 4 vCPUs (AMD EPYC).", "VASP, AM05 relaxation (16 atoms, 24 k-points, 3 steps): 87 s on 32 vCPUs (AMD EPYC).", "VASP, AM05 single point with band energies (16 atoms, 48 k-points, bands at 121 k-points): 97 s on 32 vCPUs (AMD EPYC).", "Together these used 2.4 vCPU-hours."]}}